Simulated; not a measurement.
{"formula": "CsTeS2", "space_group": "P2/c", "property": "electric field gradients and quadrupole couplings", "method": {"name": "r²SCAN+rVV10", "program": "dft", "known_error": "In our tests on 74 crystals, 83 quadrupole couplings of various elements lay typically 10% from the measured ones, and within 25% four times in five, though small ones can be far off."}, "notes": ["The gradients are for atoms at rest. Vzz is the tensor's principal value of largest size. A coupling is the size of eQVzz/h, for the isotope's tabulated quadrupole moment Q (Stone, IAEA, INDC(NDS)-0833, 2021). A site's number counts its element's sites in the structure's order.", "Spin–orbit coupling is left out, which can move the gradients at and beside Te. In our tests it moved some heavy elements' by next to nothing, and Bi's in Bi₂Se₃ by over half.", "The remaining notes are on the crystal's structure and ground state.", "Without spin–orbit coupling, a narrow gap in r²SCAN+rVV10 of a compound of Sb, Te, Hg or Tl can be too wide as well as too narrow."], "caution": "Some of these results are doubtful; see the notes after them.", "values": {"sites": {"Cs": {"Vzz_1e21_V_per_m2": 5.58, "asymmetry": 0.33, "isotope": "133Cs", "quadrupole_coupling_size_MHz": 0.463, "highest_NQR_line_MHz": 0.098}, "Te": {"Vzz_1e21_V_per_m2": -40.3, "asymmetry": 0.94}, "S1": {"Vzz_1e21_V_per_m2": 22.0, "asymmetry": 0.02, "Vzz_axis": "towards a neighbouring Te", "isotope": "33S", "quadrupole_coupling_size_MHz": 37.0, "highest_NQR_line_MHz": 18.5}, "S2": {"Vzz_1e21_V_per_m2": 14.7, "asymmetry": 0.93, "Vzz_axis": "towards a neighbouring Te", "isotope": "33S", "quadrupole_coupling_size_MHz": 24.6, "highest_NQR_line_MHz": 14.0}}}, "structure": {"cell": {"a": 6.943, "b": 6.985, "c": 12.728, "beta": 108.39}, "sites": [["Cs", "4g", 0.1615, 0.2397, 0.1102], ["Te", "4g", 0.5242, 0.251, 0.9232], ["S", "4g", 0.2135, 0.2668, 0.6553], ["S", "4g", 0.335, 0.3516, 0.3942]], "relaxed_in": "r²SCAN+rVV10", "starting_structure": "a calculated one from the Alexandria database"}, "ground_state": {"method": "r²SCAN+rVV10", "program": "dft", "energy_above_hull_meV_per_atom": 66, "magnetic_order": "none"}, "notes_on_the_results": {"notes": ["By Löwdin's projections, S1's p orbital along the axis of Vzz holds 1.15 electrons, and the two across it 1.73 each on average; S2's p orbital along the axis of Vzz holds 1.23 electrons, and the two across it 1.65 each on average. These counts move charge from anions to cations, so they compare only between sites with like neighbours, and to about 0.03 electron. In our tests such counts followed large changes of a gradient, but not always those of about 10%.", "Where the asymmetry is near 1, Vzz's sign and axis say little.", "The remaining notes are on the crystal's structure and ground state.", "The crystal's relaxation moved far from the starting structure."]}, "run_times": {"this_property": ["r²SCAN+rVV10 single point with electric field gradients (16 atoms, 72 k-points): 19 s on 16 vCPUs (Intel Xeon).", "r²SCAN+rVV10 single point (16 atoms, 72 k-points): 26 s on 16 vCPUs (Intel Xeon).", "Together these used 12 vCPU-minutes."]}}